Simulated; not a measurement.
{"formula": "ZnVAsO6", "space_group": "P-31c", "property": "band gap under pressure", "method": {"name": "r²SCAN, from cells of slightly less and more volume with the shape and atoms relaxed, at 0 K", "program": "dft", "known_error": "In our tests of r²SCAN on nine mostly stiff crystals without moments, the gap's dE/d ln V was on average 1.0 eV from the measured one and its dE/dP 7 meV per GPa, though a soft crystal's error per GPa can be many times that."}, "notes": ["The remaining notes are on the crystal's structure and ground state.", "The gap in r²SCAN is typically 20 to 30% too narrow, by our tests."], "caution": "Some of these results are doubtful; see the notes after them.", "values": {"gap_slope_with_pressure_meV_per_GPa": -2.3, "gap_slope_with_log_volume_eV": 0.35, "least_direct_gap_slope_with_log_volume_eV": 0.85, "hydrostatic_bulk_modulus_GPa": 151}, "structure": {"cell": {"a": 4.841, "c": 8.912}, "sites": [["Zn", "2b", 0, 0, 0], ["V", "2c", "1/3", "2/3", 0.25], ["As", "2d", "2/3", "1/3", 0.25], ["O", "12i", 0.0069, 0.366, 0.6368]], "relaxed_in": "r²SCAN", "starting_structure": "a calculated one from the Alexandria database"}, "ground_state": {"method": "r²SCAN", "program": "dft", "energy_above_hull_meV_per_atom": 81, "band_gap_eV": 1.64, "magnetic_order": "none"}, "notes_on_the_results": {"notes": ["With 2% less and more volume (steps of 0.02 in ln V), and the shape and atoms relaxed, the pressure changes by +3.18 and −2.86 GPa, which is a bulk modulus of 151 GPa. Each 1% of volume changes a by 0.21% and c by 0.59%.", "The r²SCAN gap changes by −8 meV when squeezed and by +6 meV when stretched, so dE/d ln V is 0.35 eV and dE/dP is −2.3 meV per GPa.", "The least direct gap changes by −17 meV when squeezed and by +17 meV when stretched, so its dE/d ln V is 0.85 eV and its dE/dP is −5.6 meV per GPa.", "A slope of under 1 eV in the volume is within the method's error, so even its sign is unsure."]}, "run_times": {"this_property": ["r²SCAN relaxation in a fixed cell, 5 runs (18 atoms, 320 k-points): from 10 s (2 steps) to 13 s (3 steps) on 16 vCPUs (AMD EPYC), summing to 59 s.", "r²SCAN single point with band energies, 3 runs (18 atoms, 75 k-points, bands at 26 k-points): 11 to 12 s each on 4 vCPUs (AMD EPYC), summing to 34 s.", "Together these used 18 vCPU-minutes."]}}